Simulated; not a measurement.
{"formula": "Y3Pd7Si4", "space_group": "C2/m", "property": "plasma frequency and Fermi velocity", "method": {"name": "r²SCAN", "program": "The DFT code and BoltzTraP2 26.3.1", "known_error": "In our tests on 28 metals, its plasma frequencies missed the measured ones by 13% in the median and were mostly too high, most of all in the magnets Fe and FeSn, at 1.7 and 2.6 times the measured."}, "notes": ["BoltzTraP2 interpolated the bands from 644 irreducible k-points. The sums over the Fermi surface are at 300 K, without spin–orbit coupling. The plasma frequency is Drude's, unscreened. All electrons are taken to have one mean free path λ, which isn't calculated. Correlations that make electrons heavier are left out."], "values": {"plasma_frequency_eV": 2.76, "rms_fermi_velocity_1e5_m_per_s": 3.49, "resistivity_times_mean_free_path_1e-16_ohm_m2": 24.3, "lowest_plasma_frequency_eV": 2.28, "highest_plasma_frequency_eV": 3.29, "resistivity_times_mean_free_path_along_best_axis_1e-16_ohm_m2": 16.3, "resistivity_times_mean_free_path_along_worst_axis_1e-16_ohm_m2": 35.5}, "structure": {"cell": {"a": 15.496, "b": 4.016, "c": 9.391, "beta": 125.39}, "sites": [["Y", "2a", 0, 0, 0], ["Y", "4i", 0.3253, 0, 0.3275], ["Pd", "2c", 0, 0, 0.5], ["Pd", "4i", 0.1702, 0, 0.4215], ["Pd", "4i", 0.3059, 0, 0.9639], ["Pd", "4i", 0.4918, 0, 0.7254], ["Si", "4i", 0.1098, 0, 0.8266], ["Si", "4i", 0.3343, 0, 0.7285]], "relaxed_in": "r²SCAN", "starting_structure": "a calculated one from the Alexandria database"}, "ground_state": {"method": "r²SCAN", "program": "dft", "energy_above_hull_meV_per_atom": 21, "magnetic_order": "none"}, "notes_on_the_results": {"notes": ["The plasma frequency is 3.29 eV along b, 2.61 at 9° from a and 2.28 at 9° from the normal to the ab plane, with a root mean square of 2.76. On their own k-mesh, these sums have 0.41 states per eV and atom at the Fermi level.", "The resistivity times λ is 16.3 × 10⁻¹⁶ Ω m² along b, 29.7 at 4° from a and 35.5 at 4° from the normal to the ab plane, with a harmonic mean of 24.3."]}, "run_times": {"this_property": ["r²SCAN single point with band energies, 5 runs (14 atoms, 225 k-points): from 15 s (bands at 95 k-points) to 35 s (bands at 644 k-points) on 16 vCPUs (AMD EPYC), summing to 2.0 min.", "BoltzTraP2, band interpolation and Boltzmann transport, 3 runs (14 atoms, 7 bands): from 3 s (95 irreducible k-points) to 5 s (644 irreducible k-points) on 4 vCPUs (AMD EPYC), summing to 12 s.", "Together these used 33 vCPU-minutes."]}}